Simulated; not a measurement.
{"formula": "Y5Pt2O12", "space_group": "C2/m", "property": "a calculation that gave no result", "of": {"calculation": "the phonons' Boltzmann equation", "settings": {"functional": "r2SCAN", "temperature": 300, "grain": 100}}, "method": {"name": "the phonons' Boltzmann equation, for the crystal as relaxed in r²SCAN", "program": "dft"}, "notes": ["The remaining notes are on the crystal's structure and ground state.", "Without a U, r²SCAN can turn an insulating oxide or halide with moments into a metal.", "r²SCAN can give a metal moments that are too large, or that the real one lacks, and can choose the wrong order."], "caution": "The crystal's structure or ground state is in some doubt; see the notes after the results.", "structure": {"cell": {"a": 12.388, "b": 5.925, "c": 7.18, "beta": 107.06}, "sites": [["Y", "2a", 0, 0, 0], ["Y", "4i", 0.2991, 0, 0.1391], ["Y", "4i", 0.3058, 0, 0.6666], ["Pt", "4h", 0, 0.2479, 0.5], ["O", "4i", 0.0003, 0, 0.3179], ["O", "4i", 0.4997, 0, 0.3128], ["O", "8j", 0.1514, 0.249, 0.0726], ["O", "8j", 0.1671, 0.2636, 0.5857]], "relaxed_in": "r²SCAN", "starting_structure": "a calculated one from the Alexandria database"}, "ground_state": {"method": "r²SCAN", "program": "dft", "energy_above_hull_meV_per_atom": 33, "magnetic_order": "ferromagnetic", "kind_of_order_is_decided_in_this_method": false}, "notes_on_the_results": {"notes": ["The conductivity isn't settled, since in 2 of the first 2 pairs of displaced supercells the electrons settled with other magnetic moments than the crystal's at rest. The supercells have other k-points and another smearing than the ground state, which can change a metal's moments too.", "The remaining notes are on the crystal's structure and ground state.", "The magnetic order is undecided, since the lowest states are too close to rank with confidence.", "Spin–orbit coupling takes the ground state's density of states at the Fermi level from 0.29 to 0.42 per eV per atom."]}, "run_times": {"this_calculation": ["Drawing of randomly displaced supercells: 2 s on 4 vCPUs (Intel Xeon).", "r²SCAN single point, 4 runs (spin-polarised): from 52 s (57 atoms, 3×3×3 k-mesh) to 1.8 min (95 atoms, 18 k-points) on 16 vCPUs (AMD EPYC), summing to 5.0 min.", "Together these used 80 vCPU-minutes."]}}